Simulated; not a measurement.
{"formula": "Sm2PuN4", "space_group": "Pbam", "property": "effective masses", "method": {"name": "r²SCAN without spin–orbit coupling or phonons, as the bare bands' conductivity masses, averaged over each edge's carriers at 300 K", "program": "Our DFT code and BoltzTraP2 26.3.1"}, "notes": ["A carrier's mass is the harmonic mean over directions.", "The distance to the next band is the least at one k-point, among the states within 0.1 eV of the edge.", "Real 4f levels, which are left out, can lie within the gap, and then take the place of a band edge.", "The moments are held in their order, which a real crystal may have lost at 300 K. Another order, even of nearly the same energy, can halve or double a heavy mass.", "Values are capped at 50 mₑ. A heavier mass is only rough, and the interpolation's noise can make it far too light.", "In reality an actinide's 5f bands are much changed by spin–orbit coupling and by correlation, which are left out, so the figures for any edge that is made of them are only a rough guide.", "The remaining notes are on the crystal's structure and ground state.", "Sm is calculated as trivalent, with its 4f electrons held in the core, so their moment and levels are left out. Its PAW file is pslibrary's, regenerated with an added f projector that was set by agreement with VASP.", "Sm's empty 4f level may really lie below the conduction band, and narrow the gap.", "A partly filled 5f shell has several states in r²SCAN, and a calculation can end in one that is up to 0.1 eV per atom above the lowest, with another gap and another ranking of the magnetic orders.", "r²SCAN puts the filled 5f levels of plutonium too high and the empty ones too low, so the real gap may be much wider than r²SCAN's.", "With spin–orbit coupling a gap in r²SCAN is usually too narrow, so it needn't be nearer the real one than the gap without.", "The ground state's values with spin–orbit coupling are our DFT code's without it, plus the changes that VASP finds in r²SCAN, since our DFT code can't add it with our PAW files that hold 4f electrons in the core.", "r²SCAN can choose the wrong magnetic order, or give one to a crystal that really has none."], "caution": "Some of these results are doubtful; see the notes after them.", "values": {"electron_mass_mₑ": 2.4, "electron_masses_by_direction_mₑ": {"along c": 0.9, "along b": 7.8, "along a": "over 50"}, "electron_density_of_states_mass_mₑ": 5.6, "effective_density_of_conduction_states_at_300_K_per_cm3": 3.3e+20, "distance_to_the_next_conduction_band_of_its_spin_eV": 0.0, "hole_mass_mₑ": 6.6, "hole_masses_by_direction_mₑ": {"along c": 2.4, "along b": 35, "along a": "over 50"}, "hole_density_of_states_mass_mₑ": 13, "effective_density_of_valence_states_at_300_K_per_cm3": 1.1e+21, "distance_to_the_next_valence_band_of_its_spin_eV": 0.0}, "structure": {"cell": {"a": 5.964, "b": 9.647, "c": 3.579}, "sites": [["Sm", "4g", 0.0735, 0.3227, 0], ["Pu", "2b", 0, 0, 0.5], ["N", "4g", 0.2308, 0.0499, 0], ["N", "4h", 0.1324, 0.8126, 0.5]], "relaxed_in": "r²SCAN", "starting_structure": "a calculated one from the Alexandria database"}, "ground_state": {"method": "r²SCAN", "program": "our DFT code", "energy_above_hull_meV_per_atom": 0, "magnetic_order_without_4f_moments": "antiferromagnetic"}, "notes_on_the_results": {"notes": ["Electrons: 0.90 mₑ along c, 7.84 along b and 63 along a, with a harmonic mean of 2.40. Their density-of-states mass, with all bands and valleys, is 5.60 mₑ. At the edge's own wavevector, the next band of its spin lies 0.14 eV higher. Among the states within 0.1 eV of the edge, that vertical distance falls to zero.", "Holes: 2.41 mₑ along c, 35.3 along b and 80 along a, with a harmonic mean of 6.59. Their density-of-states mass, with all bands and valleys, is 12.6 mₑ. At the edge's own wavevector, the next band of its spin lies 0.04 eV lower. Among the states within 0.1 eV of the edge, that vertical distance falls to zero.", "The gap of these bands, 0.71 eV, is well under HSE06's, 2.03, so their edges may be other states than the real ones, or have other shapes.", "The magnetic cell is twice as large as the crystal's primitive cell. That folds the bands, so the next band can be the same one, brought from another wavevector.", "The remaining notes are on the crystal's structure and ground state.", "The ground state's moments on plutonium are the spins alone, without the orbital moments that spin–orbit coupling brings. The real moments on plutonium, and their order, may be quite different, or they may vanish.", "The ground state's band edges weren't searched for again with spin–orbit coupling, so its gap with that may be too wide."], "on_the_method": {"known_error": "We have no test on magnets or on bands as narrow as its holes', whose masses depend strongly on the functional, and whose real carriers often hop as small polarons."}}, "run_times": {"this_property": ["Our DFT code, r²SCAN single point with band energies, 6 runs (28 atoms, 96 k-points, spin-polarised): from 29 s (bands at 2 k-points) to 8.1 min (bands at 320 k-points) on 16 vCPUs, summing to 29 min.", "BoltzTraP2, band interpolation and Boltzmann transport (28 atoms, 14 bands, 459 irreducible k-points): 7 s on 4 vCPUs (AMD EPYC).", "Together these used 7.8 vCPU-hours."]}}